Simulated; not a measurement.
{"formula": "Bi2CuFeO6", "space_group": "R3", "property": "dielectric response", "method": {"name": "r²SCAN+U (U = 2.5 eV on Fe) finite displacements for the vibrations and the Born charges, by forces and Berry phases, and HSE06 perturbation theory for the electronic permittivity, at 0 K, in its magnetic order", "program": "dft", "known_error": "In our tests of this method on magnetic insulators in which HSE06 gave a value, most of them with a U, the electronic permittivity was typically 5% from the measured one (12 crystals, whose mean errors reached 10%), and the static one typically 7% (15, many measured at room temperature, whose mean errors reached 21%)."}, "notes": ["Perturbation theory here doesn't take r²SCAN with spin, so the electronic permittivity is HSE06's, on the same structure.", "r²SCAN can greatly overstate the polar distortion of a salt of Pb or Bi, and the frequencies and the static permittivity may then be well off.", "The indices and the reflectance, at normal incidence, hold well below the gap and above the vibrations, and the polarisability is by Clausius and Mossotti's relation. A single permittivity is a mean over directions, and the single index and the reflectance follow from the mean electronic permittivity. The principal indices are listed lowest first, and the birefringence is their spread.", "Tensors have x along a and y in the plane of a and b, and a Born tensor is that of the atom at its site's listed position, with a row for each direction of the field. An element's sites are numbered in the structure's order.", "The listed frequencies are harmonic, at Γ and transverse, with each degenerate set given once. Stability away from Γ wasn't calculated.", "The static permittivity is for a cell that keeps its shape, so it leaves out any part from a piezoelectric strain.", "The values leave out spin–orbit coupling.", "The remaining notes are on the crystal's structure and ground state.", "r²SCAN binds monovalent Cu in oxides too weakly against divalent Cu and the metal, by about 0.1 eV for each Cu atom in our test against measurement. So it makes Cu₂O unstable against CuO and Cu, though the real one is stable.", "r²SCAN+U can choose the wrong magnetic order, or give one to a crystal that really has none."], "caution": "Some of these results are doubtful; see the notes after them.", "structure": {"cell": {"a": 5.531, "c": 13.688}, "sites": [["Bi", "3a", 0, 0, 0], ["Bi", "3a", 0, 0, 0.4978], ["Cu", "3a", 0, 0, 0.7181], ["Fe", "3a", 0, 0, 0.222], ["O", "9b", 0.1104, 0.3519, 0.7897], ["O", "9b", 0.1132, 0.7639, 0.29]], "relaxed_in": "r²SCAN+U (U = 2.5 eV on Fe)", "starting_structure": "a calculated one, made by putting other elements into a structure from the Materials Project or the Crystallography Open Database and relaxing it with the learned potential PET-OMat"}, "values": {"static_permittivity": 43.9, "electronic_permittivity": 9.28, "ionic_permittivity": 34.6, "refractive_index": 3.05, "principal_refractive_indices": [2.965, 3.086, 3.086], "birefringence": 0.122, "reflectance_below_the_gap": 0.256, "electronic_polarisability_Å3_per_formula_unit": 21.2, "static_permittivity_tensor": [[51.3, 0, 0], [0, 51.3, 0], [0, 0, 28.9]], "electronic_permittivity_tensor": [[9.53, 0, 0], [0, 9.53, 0], [0, 0, 8.79]], "born_charges_e": [{"site": "Bi1", "mean": 4.63, "tensor": [[5.12, 0.17, 0], [-0.17, 5.12, 0], [0, 0, 3.65]]}, {"site": "Bi2", "mean": 4.8, "tensor": [[4.69, 0.03, 0], [-0.03, 4.69, 0], [0, 0, 5.03]]}, {"site": "Cu", "mean": 2.67, "tensor": [[2.7, 0.49, 0], [-0.49, 2.7, 0], [0, 0, 2.6]]}, {"site": "Fe", "mean": 4.71, "tensor": [[4.84, -0.07, 0], [0.07, 4.84, 0], [0, 0, 4.44]]}, {"site": "O1", "mean": -2.77, "tensor": [[-2.58, -0.3, 0.4], [0.03, -3.19, -0.06], [0.82, -0.52, -2.56]]}, {"site": "O2", "mean": -2.83, "tensor": [[-3.32, 0.26, -0.16], [0.35, -2.48, 0.8], [-0.09, 0.43, -2.68]]}], "infrared_active_frequencies_cm-1": [81, 113, 131, 154, 238, 245, 280, 282, 299, 299, 329, 338, 368, 416, 452, 516, 519, 598], "permittivity_that_each_adds": [8.08, 0.0, 11.4, 3.24, 0.32, 0.88, 2.16, 0.22, 0.1, 4.03, 2.6, 0.21, 0.23, 0.07, 0.01, 0.76, 0.21, 0.01], "other_optical_frequencies_cm-1": [], "highest_polar_longitudinal_frequency_cm-1": 601}, "ground_state": {"method": "r²SCAN+U", "program": "dft", "energy_above_hull_meV_per_atom": 40, "magnetic_order": "ferrimagnetic"}, "notes_on_the_results": {"notes": ["Of the 34.6 that the ions add to the mean permittivity, 11.4 comes from the vibration at 131 cm⁻¹ (kinetic energy 42% Bi, 32% O, 15% Cu and 11% Fe), 8.08 from that at 81 cm⁻¹ (87% Bi) and 4.03 from that at 299 cm⁻¹ (49% O and 47% Cu). The polar vibrations' mean frequency, weighted by what each adds and taken over inverse squares, is 126 cm⁻¹.", "The lowest optical vibration's kinetic energy is 87% Bi, and the highest one's 99% O.", "Where the gap without exact exchange is narrow or closed, as it is here, HSE06's electronic permittivity can be far off.", "A comparison in PBEsol, with a U of 7 eV on Cu and 3.5 eV on Fe, on the crystal relaxed again, gave no result. In PBEsol+U the crystal has no gap, so it screens a steady field completely. That relaxation, and any run in PBEsol with phonons or Berry phases, count in this record's times, but not in its values.", "The remaining notes are on the crystal's structure and ground state.", "The crystal has moments on Cu, which has no U, and in our tests on such compounds the gap in r²SCAN+U was typically a third of HSE06's."]}, "run_times": {"this_property": ["r²SCAN+U finite-difference Γ-point phonons with their ground state (10 atoms, 7×7×7 k-mesh, spin-polarised): 15 s on one H100 GPU.", "r²SCAN+U single point with Berry-phase polarisation, 16 runs (10 atoms, 7×7×7 k-mesh, spin-polarised): 22 s to 2.1 min each on 4 vCPUs, summing to 18 min.", "r²SCAN+U single point with Berry-phase polarisation, 5 runs (10 atoms, 7×7×7 k-mesh, spin-polarised): 26 to 47 s each on 16 vCPUs, summing to 3.0 min.", "HSE06 single point (10 atoms, 4×4×4 k-mesh, spin-polarised): 18 s on 16 vCPUs (AMD EPYC).", "HSE06 DFPT permittivity and Born charges with their ground state (10 atoms, 4×4×4 k-mesh, further k-points of its own for the field's response, spin-polarised): 4.5 min on 16 vCPUs (AMD EPYC).", "PBEsol+U single point, 13 runs (10 atoms, spin-polarised): from 5 s (50 k-points, light settings) to 71 s (9×9×9 k-mesh) on 4 vCPUs, summing to 3.5 min.", "PBEsol+U search for the lowest filling of the orbitals, 2 runs (10 atoms, 3×3×3 k-mesh, spin-polarised, light settings): 3 to 7 s each on 4 vCPUs (Intel Xeon 6975P-C).", "PBEsol+U relaxation, 2 runs (10 atoms, spin-polarised): 17 s (162 k-points, 7 steps) and 33 s (7×7×7 k-mesh, 2 steps) on 4 vCPUs.", "PBEsol+U single point with band energies (10 atoms, 9×9×9 k-mesh, bands at 294 k-points, spin-polarised): 31 s on 16 vCPUs (AMD EPYC).", "PBEsol+U single point with band energies, 5 runs (10 atoms, 9×9×9 k-mesh, spin-polarised): from 23 s (bands at 30 k-points) to 2.0 min (bands at 74 k-points) on 4 vCPUs, summing to 7.4 min.", "Together these used 4.2 vCPU-hours and 15 s of an H100."]}}